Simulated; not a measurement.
{"formula": "Li2AgSbBr6", "space_group": "R3", "property": "band gap", "method": {"name": "HSE06, without phonons or spin–orbit coupling, but for the values that name the coupling", "program": "dft", "known_error": "In our tests on 80 compounds of Cu or Ag, HSE06 missed the measured gap by 0.35 eV on average, and was usually too narrow."}, "notes": ["HSE06's band edges were sought on its k-mesh, at points where the ground state's bands lie at or near their edges, and where its own levels pointed to a narrower gap. So a place that symmetry doesn't fix is usually taken from those bands, and is only rough.", "The change that spin–orbit coupling makes to the gap is from HSE06 made self-consistent with it.", "Coordinates of k are in the reciprocal axes of the conventional cell."], "values": {"band_gap_eV": 3.2, "gap_type": "indirect", "valence_top_at": "zone-boundary point k = (0, 0.5, 1)", "conduction_bottom_at": "zone-boundary point k = (0, 0, 1.5)", "least_direct_gap_eV": 3.52, "least_direct_gap_at": "near k = (0.26, 0.18, 0.65)", "band_gap_with_spin_orbit_eV": 3.1, "least_direct_gap_with_spin_orbit_eV": 3.31}, "structure": {"cell": {"a": 6.923, "c": 19.027}, "sites": [["Li", "3a", 0, 0, 0], ["Li", "3a", 0, 0, 0.4866], ["Ag", "3a", 0, 0, 0.19], ["Sb", "3a", 0, 0, 0.6776], ["Br", "9b", 0.0133, 0.321, 0.0867], ["Br", "9b", 0.0063, 0.6403, 0.2524]], "relaxed_in": "r²SCAN+rVV10", "starting_structure": "a calculated one from the Alexandria database"}, "ground_state": {"method": "r²SCAN+rVV10", "program": "dft", "energy_above_hull_meV_per_atom": 21, "band_gap_eV": 2.63, "band_gap_with_spin_orbit_eV": 2.54, "magnetic_order": "none"}, "run_times": {"this_property": ["HSE06 single point with band energies, 2 runs (10 atoms, bands at 3 k-points): 17 s (16 k-points) and 30 s (50 k-points) on 16 vCPUs (Intel Xeon).", "HSE06+SOC single point with band energies (10 atoms, 16 k-points, bands at 3 k-points): 2.8 min on 16 vCPUs (Intel Xeon).", "Together these used 57 vCPU-minutes."]}}